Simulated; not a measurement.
{"formula": "MgHgCd2Se4", "space_group": "I-42m", "property": "point defect", "of": {"defect": "interstitial H"}, "method": {"name": "r²SCAN+rVV10 supercell at one k-point, searched from several starting structures in PBEsol, corrected for its size, and set against HSE06's band edges", "program": "VASP 6.6.1, with our DFT code for the band edges and the permittivity, and pydefect 0.10.1 for the correction", "known_error": "Hydrogen's levels were 0.07 eV from measured ones on average in eight semiconductors; formation energies were 0.5 eV off for Schottky and Frenkel pairs, nearly all in halides, and a like calculation of neutral oxygen vacancies was 0.8 eV off."}, "notes": ["Charges from +1 to −1 were calculated, in a supercell of 48 atoms whose images lie 11.3 Å apart. There, at one k-point, VASP relaxed ten defect structures with PBEsol, and then, with r²SCAN+rVV10, the best at each charge that the defect held. A relaxation stops, often at its first step in the second functional, once it is predicted to gain under 4 meV more in the first or 8 meV in the second, and that gain is counted. One that runs out of steps may have up to 50 meV left. The size correction (after Kumagai and Oba) uses a static permittivity of 10.7 to 11.7 by axis.", "H₂ is taken as no richer than at 1000 K and 1 bar, and all else is at 0 K.", "Only a few of its possible places were calculated, so a lower one may have been missed. Only the nearest neighbours are listed, so longer bonds may be left out.", "The remaining notes are on the crystal's structure and ground state.", "Without spin–orbit coupling, a narrow gap in r²SCAN+rVV10 of a compound of Sb, Te, Hg or Tl can be too wide as well as too narrow.", "With spin–orbit coupling a gap in r²SCAN+rVV10 is usually too narrow, so it needn't be nearer the real one than the gap without."], "structure": {"cell": {"a": 6.058, "c": 12.169}, "sites": [["Mg", "2a", 0, 0, 0], ["Hg", "2b", 0, 0, 0.5], ["Cd", "4d", 0, 0.5, 0.25], ["Se", "8i", 0.2423, 0.2423, 0.1232]], "relaxed_in": "r²SCAN+rVV10", "starting_structure": "a calculated one from the Alexandria database"}, "values": {"host_band_gap_eV": 1.61, "stable_charges": [1, 0], "transition_levels": [{"charges": "+1/0", "above_valence_band_eV": 1.59, "below_conduction_band_eV": 0.01, "kind": "shallow donor"}], "formation_energy_with_fermi_level_at_valence_band_top_eV": {"+1": 0.33, "0": 1.92, "-1": 3.65}, "formation_energy_with_fermi_level_in_mid_gap_eV": 1.13, "growth_for_these_energies": {"favours_the_defect": "most", "chemical_potentials_from_elements_at_0_K_eV": {"H": -0.71}, "in_equilibrium_with": ["H₂ gas at 1000 K and 1 bar"]}}, "ground_state": {"method": "r²SCAN+rVV10", "program": "our DFT code", "energy_above_hull_meV_per_atom": 18, "magnetic_order": "none"}, "notes_on_the_results": {"notes": ["Aligned by the mean electrostatic potential, HSE06's valence-band top lies 0.28 eV below r²SCAN+rVV10's, and its conduction-band bottom 0.22 eV above r²SCAN+rVV10's, whose gap is 1.10 eV with the supercell's settings. These values leave out spin–orbit coupling, which narrows the ground state's gap by 0.10 eV. Unless it is said below, a deep level stays put while those edges move, so its depth changes by that edge's shift.", "The level (+1/0) is shallow: no deeper state of its electron was found by a search that began in PBEsol, and a hydrogen-like model with a calculated band mass of 0.13 free-electron masses binds it by roughly 0.014 eV. No negative state was found to be stable in the gap (though the crossing (+1/−1) lies only 0.06 eV inside the conduction band).", "At a charge of +1, it has 1 Se at 1.49 Å, and one Hg atom has moved 0.7 Å away from it.", "At a charge of −1 it or the atoms near it can rearrange, but the best such structure that was found misses being stable by 0.13 eV where it comes nearest: it has 1 Mg at 1.99 Å and 2 Cd at 2.09 Å."]}, "run_times": {"this_property": ["Our DFT code, r²SCAN single point, 2 runs (8 atoms): 10 s (75 k-points) and 16 s (200 k-points) on 4 vCPUs (Intel Xeon).", "Our DFT code, r²SCAN single point with band energies, 3 runs (8 atoms, 75 k-points): from 11 s (bands at 3 k-points) to 28 s (bands at 49 k-points) on 4 vCPUs (Intel Xeon), summing to 54 s.", "Our DFT code, HSE06 single point (8 atoms, 75 k-points): 32 s on 16 vCPUs (Intel Xeon).", "Our DFT code, r²SCAN DFPT Γ-point phonons, permittivity and Born charges with their ground state (8 atoms, 5×5×5 k-mesh, 10×10×10 k-mesh for the field's response in a reduced basis): 21 min on 16 vCPUs (Intel Xeon).", "pydefect, finite-size charge corrections, 14 runs: 2 to 3 s each on 4 vCPUs (AMD EPYC), summing to 31 s.", "Its runs, timed or not, include those on the perfect crystal, and any on an element, but not those behind its hull of competing phases."]}}